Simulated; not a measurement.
{"formula": "C12H8N2O6U", "space_group": "Cc", "property": "surface energy and band edges", "of": {"face": "(1 1 0)", "terminations": ["H, with H (out of CH2) at 0.65 Å, C at 1.01 Å, C (out of C2NH) at 1.36 Å, 2 H at 1.69 Å, CH at 1.94 Å, C at 2.33 Å, 2 C (out of C5H) at 2.56 Å, CH2 at 3.02 Å, C at 3.24 Å, CO (out of CO2) at 3.35 Å, NH at 3.56 Å, N at 3.90 Å, CO at 4.04 Å, C at 4.34 Å and UC at 4.96 Å beneath it as cut", "2 H, with 2 C at 0.90 Å, O (out of CO2) at 1.23 Å, C3H (out of C5H) at 2.12 Å, CNH (out of C2NH) at 3.26 Å, O at 3.45 Å, CH (out of CH2) at 3.96 Å, 2 H at 4.20 Å, C at 4.31 Å, C at 4.45 Å and O at 4.94 Å beneath it as cut"]}, "method": {"name": "r²SCAN+rVV10 on a slab", "program": "dft"}, "notes": ["The cut isn't flat, but goes round some atoms.", "The cut breaks no bond between nearest neighbours.", "The slab's two sides differ, so its energy and stress are their means, and any pair of numbers is in the order of the terminations.", "The slab is bare and stoichiometric. A learned potential (PET-OMat) chose its cut.", "The values leave out spin–orbit coupling.", "The remaining notes are on the crystal's structure and ground state.", "The gap in r²SCAN+rVV10 is typically 20 to 30% too narrow, by our tests.", "With spin–orbit coupling a gap in r²SCAN+rVV10 is usually too narrow, so it needn't be nearer the real one than the gap without."], "caution": "Some of these results are doubtful; see the notes after them.", "structure": {"cell": {"a": 8.397, "b": 12.395, "c": 11.83, "beta": 98.38}, "sites": [["N", "4a", 0, 0.0228, 0], ["N", "4a", 0.0089, 0.3342, 0.0241], ["H", "4a", 0.0792, 0.3942, 0.1865], ["H", "4a", 0.1085, 0.004, 0.8566], ["H", "4a", 0.1032, 0.239, 0.6215], ["H", "4a", 0.1619, 0.1313, 0.2509], ["H", "4a", 0.159, 0.2874, 0.4235], ["H", "4a", 0.3242, 0.1563, 0.7569], ["H", "4a", 0.3753, 0.0732, 0.9477], ["H", "4a", 0.404, 0.1387, 0.1492], ["U", "4a", 0.2375, 0.4144, 0.9261], ["C", "4a", 0.0164, 0.0568, 0.1089], ["C", "4a", 0.1273, 0.0303, 0.9447], ["C", "4a", 0.1583, 0.1007, 0.1649], ["C", "4a", 0.2176, 0.2206, 0.5941], ["C", "4a", 0.2467, 0.2458, 0.4845], ["C", "4a", 0.275, 0.0701, 0.9956], ["C", "4a", 0.291, 0.1061, 0.1077], ["C", "4a", 0.3396, 0.1729, 0.6692], ["C", "4a", 0.3694, 0.4555, 0.6651], ["C", "4a", 0.3947, 0.219, 0.4537], ["C", "4a", 0.4408, 0.2506, 0.3401], ["C", "4a", 0.483, 0.1454, 0.6311], ["O", "4a", 0.0745, 0.2933, 0.8202], ["O", "4a", 0.1053, 0.4792, 0.3716], ["O", "4a", 0.2478, 0.5034, 0.1063], ["O", "4a", 0.3651, 0.307, 0.9816], ["O", "4a", 0.3759, 0.4223, 0.7663], ["O", "4a", 0.3588, 0.3128, 0.2758]], "relaxed_in": "r²SCAN+rVV10", "starting_structure": "a measured one from the Crystallography Open Database", "slab": {"atoms": 174, "thickness_A": 20.7, "surface_cell": {"a": 7.49, "b": 11.83, "gamma": 94.7}}}, "values": {"mean_surface_energy_J_per_m2": null, "ionisation_energy_eV": null, "electron_affinity_eV": null}, "ground_state": {"method": "r²SCAN+rVV10", "program": "dft", "energy_above_hull_meV_per_atom": 213, "magnetic_order": "none"}, "notes_on_the_results": {"notes": ["As cut, the slab seems to have an electric field inside, from a polar cut or from charge that passes between its sides, and it wasn't relaxed. Another termination of this face needn't have one. Such a field tilts a slab's levels, and makes its energy depend on its thickness. So its figures are unreliable, and none is given as a value.", "The remaining notes are on the crystal's structure and ground state.", "Its volume ends 6% smaller than in the measured structure from which it began. The calculation leaves out thermal and zero-point expansion."], "on_the_method": {"known_error": "None applies, since it gives no value."}}, "run_times": {"this_property": ["The learned potential PET-OMat, first guess at the structure, which DFT may not use (58 atoms): 31 s on 4 vCPUs (AMD EPYC).", "The learned potential PET-OMat, screening and relaxations of candidate slabs, 4 runs: from 6.4 min (at most 128 atoms, 1 face) to 12 min (at most 128 atoms, 6 faces) on 16 vCPUs (AMD EPYC), summing to 36 min.", "r²SCAN+rVV10 relaxation in a fixed cell, 2 runs (4 k-points, cell with vacuum): 86 s (116 atoms, 10 steps) and 2.3 min (174 atoms, 11 steps) on 16 vCPUs (AMD EPYC).", "r²SCAN+rVV10 single point, 8 runs: from 21 s (58 atoms, 24 k-points) to 1.9 min (174 atoms, 6 k-points, cell with vacuum) on 16 vCPUs (AMD EPYC), summing to 5.9 min.", "r²SCAN+rVV10 single point with band energies, 2 runs: 8 s (58 atoms, 18 k-points, bands at 1 k-point) and 2.3 min (174 atoms, 6 k-points, bands at 17 k-points, cell with vacuum) on 16 vCPUs (AMD EPYC).", "HSE06 single point with band energies (58 atoms, 18 k-points, bands at 4 k-points): 3.9 min on 32 vCPUs (AMD EPYC).", "HSE06 single point (116 atoms, 4 k-points, cell with vacuum): 37 min on 32 vCPUs (AMD EPYC).", "Together these used 35 vCPU-hours.", "These runs were for 3 cuts of its faces together."]}}